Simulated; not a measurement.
{"formula": "RhPt6Ga", "space_group": "Fmmm", "property": "plasma frequency and Fermi velocity", "method": {"name": "r²SCAN", "program": "The DFT code and BoltzTraP2 26.3.1", "known_error": "In our tests on 28 metals, its plasma frequencies missed the measured ones by 13% in the median and were mostly too high, most of all in the magnets Fe and FeSn, at 1.7 and 2.6 times the measured."}, "notes": ["BoltzTraP2 interpolated the bands from 5680 irreducible k-points. The sums over the Fermi surface are at 300 K, without spin–orbit coupling. The plasma frequency is Drude's, unscreened. All electrons are taken to have one mean free path λ, which isn't calculated. Correlations that make electrons heavier are left out.", "These are the figures of the magnetic order that is given, and can change much with that order."], "caution": "The crystal's structure or ground state is in some doubt; see the notes after the results.", "values": {"plasma_frequency_eV": 4.62, "rms_fermi_velocity_1e5_m_per_s": 3.29, "resistivity_times_mean_free_path_1e-16_ohm_m2": 8.58, "lowest_plasma_frequency_eV": 4.05, "highest_plasma_frequency_eV": 4.99, "resistivity_times_mean_free_path_along_best_axis_1e-16_ohm_m2": 7.81, "resistivity_times_mean_free_path_along_worst_axis_1e-16_ohm_m2": 9.74, "spin_polarisation_of_current_percent": 4}, "structure": {"cell": {"a": 5.489, "b": 7.788, "c": 11.194}, "sites": [["Rh", "4a", 0, 0, 0], ["Pt", "8i", 0, 0, 0.2474], ["Pt", "16j", 0.25, 0.25, 0.1219], ["Ga", "4b", 0, 0, 0.5]], "relaxed_in": "r²SCAN", "starting_structure": "a calculated one from the Alexandria database"}, "ground_state": {"method": "r²SCAN", "program": "dft", "energy_above_hull_meV_per_atom": 45, "magnetic_order": "ferromagnetic", "kind_of_order_is_decided_in_this_method": false}, "notes_on_the_results": {"notes": ["The plasma frequency is 4.99 eV along a, 4.78 along c and 4.05 along b, with a root mean square of 4.62.", "The resistivity times λ is 7.81 × 10⁻¹⁶ Ω m² along a, 8.41 along c and 9.74 along b, with a harmonic mean of 8.58.", "The mean plasma frequency is 3.33 eV for the majority spin and 3.21 eV for the minority spin, which add in squares. In these sums the two spins have 0.65 and 0.48 states per eV and atom, with root-mean-square velocities of 3.14 and 3.49 × 10⁵ m/s. With one relaxation time, the current's spin polarisation is 4%, in favour of the majority spin.", "The remaining notes are on the crystal's structure and ground state.", "The magnetic order is undecided, since the lowest states are too close to rank with confidence. DFT often gives a metal weak moments that the real one lacks, so this one's may not be real.", "The moments vanish in a run with spin–orbit coupling, so the magnetic order that is given may exist only without it."]}, "run_times": {"this_property": ["r²SCAN single point with band energies, 22 runs (8 atoms, 972 k-points, spin-polarised): from 18 s (bands at 106 k-points) to 38 s (bands at 320 k-points) on 16 vCPUs (AMD EPYC), summing to 11 min.", "BoltzTraP2, band interpolation and Boltzmann transport, 4 runs (8 atoms): from 8 s (16 bands, 106 irreducible k-points) to 34 s (18 bands, 2,032 irreducible k-points) on 4 vCPUs (AMD EPYC), summing to 64 s.", "BoltzTraP2, band interpolation and Boltzmann transport (8 atoms, 18 bands, 5,680 irreducible k-points): 1.9 min on 32 vCPUs (AMD EPYC).", "Together these used 4.0 vCPU-hours."]}}